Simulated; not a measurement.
{"formula": "Sr2Al2O5", "space_group": "Ima2", "property": "Bader charges", "method": {"name": "r²SCAN, with Bader's analysis of the density", "program": "our DFT code", "known_error": "In our tests on over 100 crystals, our DFT code's and VASP's mean charges of an element differed by 0.01 e in the median, and by about 0.3 e at most, in perchlorates, where our DFT code's match a calculation with all the electrons."}, "notes": ["Sites are numbered by element in the order of the structure's list, and are given only where an element's atoms differ by 0.05 e or more.", "A Bader charge is not an oxidation state: in a salt it's usually smaller, and in an alloy it also counts how the atoms share the space.", "Our own script averages the atoms' charges, and gives any maximum of the density on a bond between two like atoms of a non-metal or metalloid to those atoms.", "The remaining notes are on the crystal's structure and ground state.", "The gap in r²SCAN is typically 20 to 30% too narrow, by our tests."], "structure": {"cell": {"a": 14.867, "b": 5.547, "c": 5.423}, "sites": [["Sr", "8c", 0.1116, 0.0122, 0], ["Al", "4a", 0, 0, 0.4963], ["Al", "4b", 0.25, 0.572, 0.0237], ["O", "4b", 0.25, 0.6739, 0.33], ["O", "8c", 0.0072, 0.7478, 0.2474], ["O", "8c", 0.1414, 0.0489, 0.4858]], "relaxed_in": "r²SCAN", "starting_structure": "a calculated one from the Alexandria database"}, "values": {"mean_charges_e": {"Sr": 1.59, "Al": 2.56, "O": -1.66}, "charges_of_unlike_sites_e": {"O1": -1.69, "O2": -1.64, "O3": -1.66}, "mean_basin_volumes_Å3": {"Sr": 15.4, "Al": 3.6, "O": 14.8}}, "ground_state": {"method": "r²SCAN", "program": "our DFT code", "energy_above_hull_meV_per_atom": 52, "magnetic_order": "none"}, "run_times": {"this_property": ["Our DFT code, r²SCAN single point with Bader charges (18 atoms, 200 k-points): 27 s on 4 vCPUs (AMD EPYC)."]}}